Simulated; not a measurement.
{"formula": "La3HfBi5", "space_group": "P6_3/mcm", "property": "dilute substitutional solute", "of": {"solute": "Mn"}, "method": {"name": "r²SCAN+rVV10 supercell, relaxed in a fixed cell and corrected for its strain", "program": "dft", "known_error": "In pure non-magnetic metals, plain r²SCAN missed 22 measured heats of solution by 0.13 eV on average and up to 0.5, 32 changes of volume by 0.6 Å³ and up to 3.8, with transition metals' the worst, and 18 bindings with a vacancy by 0.07 eV and up to 0.2, and all three heats at saturation were 0.3 to 0.7 eV too high; no compound was checked."}, "notes": ["One atom of Mn took the place of one of Hf or La or Bi in a supercell of 54 atoms that repeats every 9.8 Å, and the atoms were relaxed in the fixed cell. Each of four unlike sites was calculated.", "An element's sites are numbered in the order in which the structure lists them.", "The values leave out spin–orbit coupling."], "caution": "Some of these results are doubtful; see the notes after them.", "values": {"replaces": "Hf", "heat_of_solution_from_its_element_eV": 0.25, "chemical_potential_of_the_replaced_atom_for_that_heat_from_its_element_eV": -0.98, "heat_of_solution_at_saturation_eV": 0.3, "change_of_volume_Å3_per_solute_atom": -1.9, "solute_moment_μB": 4.3}, "structure": {"cell": {"a": 9.812, "c": 6.507}, "sites": [["La", "6g", 0.3811, 0, 0.25], ["Hf", "2b", 0, 0, 0], ["Bi", "4d", "1/3", "2/3", 0], ["Bi", "6g", 0.7416, 0, 0.25]], "relaxed_in": "r²SCAN+rVV10", "starting_structure": "a measured one from the Crystallography Open Database"}, "ground_state": {"method": "r²SCAN+rVV10", "program": "dft", "energy_above_hull_meV_per_atom": 0, "magnetic_order": "none"}, "notes_on_the_results": {"notes": ["Its heat of solution on Hf is 0.25 eV, counted from antiferromagnetic δ-Mn (space group Im-3m, lower in r²SCAN+rVV10 than its usual form). That is for the growth of the host that favours the solute most, with a chemical potential, counted from the element at 0 K, of −0.98 eV for Hf, in equilibrium with solid LaBi from the Materials Project and solid LaBi₂ from our own calculations. The heat would be 0.98 eV on La, 1.84 eV on Bi1 and 1.97 eV on Bi2, in the growth that favours each. So those differences needn't be site preferences. The Mn prefers the site of Hf to that of La by 0.93 eV where the host is grown poorest in Hf, the site of Hf to that of La by 0.38 eV where it is poorest in La, and the site of Hf to that of La by 0.49 eV where it is poorest in Bi. At saturation the heat on Hf is 0.30 eV, with chemical potentials, counted from the elements at 0 K, of −0.05 eV for Mn and −0.98 eV for Hf, in equilibrium with solid LaBi from the Materials Project, solid MnBi from the Materials Project and solid LaBi₂ from our own calculations. That heat depends on how stable solid LaBi₂ really is, for which only a predicted structure was used. The higher the heat at saturation, the less dissolves.", "With the Mn on Hf, relaxing moves the nearest atoms: 6 Bi by 0.02 Å inwards; 2 Hf by 0.03 Å inwards. The Mn stays on the site, and as nearest neighbours has 6 Bi at 2.99 Å and 2 Hf at 3.22 Å. By the cell's stress and the host's bulk modulus, each atom of Mn would shrink the crystal by 1.9 Å³, or 6% of a mean atom's volume. The Mn has a moment of 4.26 μB. A real solute's may fluctuate or be screened, which this calculation can't show, and its size and heat depend on it. The cell has a net moment of 4.61 μB, along the solute's.", "On La the Mn would change the volume by −5.2 Å³, ends 0.75 Å off the site, has a moment of 4.40 μB, and has 5 Bi at 2.88 to 3.26 Å and 1 Hf at 3.41 Å. On Bi1 it would change the volume by −6.0 Å³, has a moment of 4.39 μB, and has 2 Bi at 2.94 Å and 6 La at 3.62 Å. On Bi2 it would change the volume by −4.0 Å³, has a moment of 4.52 μB, and has 2 Hf at 3.03 Å and 5 La at 3.38 to 3.61 Å.", "No site between the atoms was calculated. Each cell was relaxed again after the Mn had been pushed 0.3 Å off its place, so that no symmetry could hold it. That lowered the cell's energy by 0.06 eV for the lone Mn on La, and the results above are for that form. A lower form may still have been missed. Zero-point motion and the entropy of vibrations are left out."]}, "run_times": {"this_property": ["Choice of a supercell: 2 s on 16 vCPUs (AMD EPYC).", "r²SCAN+rVV10 single point (18 atoms, 324 k-points): 46 s on 4 vCPUs (AMD EPYC 9R45).", "r²SCAN+rVV10 single point, 11 runs: from 21 s (18 atoms, 324 k-points) to 7.2 min (54 atoms, 108 k-points, spin-polarised) on 16 vCPUs (AMD EPYC), summing to 33 min.", "r²SCAN+rVV10 single point (54 atoms, 108 k-points, spin-polarised): 9.5 min on 32 vCPUs (Intel Xeon).", "r²SCAN+rVV10 relaxation in a fixed cell, 17 runs (54 atoms, 18 k-points): from 31 s (4 steps) to 8.2 min (spin-polarised, 6 steps) on 16 vCPUs (AMD EPYC), summing to 52 min.", "Together these used 28 vCPU-hours.", "Its runs, timed or not, include those on the perfect crystal, but not any shared ones behind its elements' energies and its competing phases."]}}